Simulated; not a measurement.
{"series": "CHCC* → CCC* + H*, on the clean faces of conductors", "what_changes": "the face", "about": "These values are gathered from the members' own records, and the series may have further members that aren't given here. A pair of members is compared in the methods that have both. The methods disagree on it if two put it in opposite orders, each by more than any stated margin, and it's otherwise too close to tell if one is within that margin. Signs are counted likewise. A percentage is null where the mean size is within the margin. Agreement between methods doesn't show that they're right.", "quantities": [{"quantity": "the reaction's energy, in eV", "methods_and_checks": ["Plane-wave PAW DFT. rev-vdW-DF2 made the structures and vibrations, from starts that learned potentials proposed, and r²SCAN+rVV10, optB88-vdW and RPBE are single points on those structures. optB88-vdW is close kin to rev-vdW-DF2, so their agreement shows little, and RPBE has no dispersion, so it binds large fragments too weakly. A star marks what is adsorbed. Each fragment is alone in its cell on a clean face, where a film that grows is crowded and rough. Energies are electronic, with no zero-point energy unless they say so. Against 9 binding energies of H, O and small molecules on Ru, Rh and Ir, derived from measurements, the mean absolute error was 0.33 eV (29% of the mean size) in rev-vdW-DF2, 0.49 (43%) in r²SCAN+rVV10, 0.33 (29%) in optB88-vdW and 0.29 (25%) in RPBE. In rev-vdW-DF2, all of them were too strong. RPBE's error is mostly that of NH₃ and two alkanes, which it binds too weakly or not at all. In rev-vdW-DF2, 7 differences between them of over 0.2 eV (0.61 on average) were 25% off, and 100% had the right sign. So rev-vdW-DF2 missed our pass mark (0.2 eV and 25%, with differences under 50% off and 85% right in sign). Trends between faces are barely tested. No measured case had a halogen, a precursor or a large ligand, or was on Mo or a compound."], "members": [{"member": "Al₃Ta(110)", "rev-vdW-DF2": 0.44, "r²SCAN+rVV10": 0.42, "optB88-vdW": 0.36, "RPBE": 0.57}, {"member": "CoAl(110)", "note": "CCC* has a moment, but r²SCAN+rVV10 would make the whole slab a magnet. So that method ran without spin, and its energy includes rev-vdW-DF2's change with spin, of -0.00 eV. CCC* had the program's warning on its electronic state: unconfirmed state.", "rev-vdW-DF2": -0.13, "r²SCAN+rVV10": -0.19, "optB88-vdW": -0.05, "RPBE": -0.15}, {"member": "CoSi₂(110)", "rev-vdW-DF2": 0.86, "r²SCAN+rVV10": 0.82, "optB88-vdW": 0.88, "RPBE": 0.93}, {"member": "D0₂₃-ZrAl₃(110)", "rev-vdW-DF2": -0.24, "r²SCAN+rVV10": -0.3, "optB88-vdW": -0.27, "RPBE": -0.13}, {"member": "Mo(111)", "rev-vdW-DF2": 0.58, "r²SCAN+rVV10": 0.55, "optB88-vdW": 0.56, "RPBE": 0.61}, {"member": "Mo₅Si₃(110)", "rev-vdW-DF2": -0.1, "r²SCAN+rVV10": -0.18, "optB88-vdW": -0.09, "RPBE": -0.06}, {"member": "NbSi₂(10-12)", "note": "CHCC* moves an atom of the slab by 1.02 Å, so it doesn't simply lie on the face as that was cut. CCC* moves an atom of the slab by 0.91 Å, so it doesn't simply lie on the face as that was cut.", "rev-vdW-DF2": 0.2, "r²SCAN+rVV10": 0.16, "optB88-vdW": 0.19, "RPBE": 0.27}, {"member": "Ni(111)", "rev-vdW-DF2": 0.37, "r²SCAN+rVV10": 0.37, "optB88-vdW": 0.42, "RPBE": 0.49}, {"member": "NiSi(111)", "rev-vdW-DF2": 0.65, "r²SCAN+rVV10": 0.62, "optB88-vdW": 0.62, "RPBE": 0.69}, {"member": "Ru(10-15)", "rev-vdW-DF2": 0.32, "r²SCAN+rVV10": 0.29, "optB88-vdW": 0.36, "RPBE": 0.42}, {"member": "RuAl(110)", "rev-vdW-DF2": 0.17, "r²SCAN+rVV10": 0.06, "optB88-vdW": 0.23, "RPBE": 0.24}, {"member": "TaSi₂(10-12)", "note": "CHCC* moves an atom of the slab by 1.01 Å, so it doesn't simply lie on the face as that was cut. CCC* moves an atom of the slab by 0.9 Å, so it doesn't simply lie on the face as that was cut.", "rev-vdW-DF2": 0.33, "r²SCAN+rVV10": 0.27, "optB88-vdW": 0.32, "RPBE": 0.39}, {"member": "ZrSi₂(021)", "rev-vdW-DF2": 0.41, "r²SCAN+rVV10": 0.39, "optB88-vdW": 0.4, "RPBE": 0.48}, {"member": "η₂-CuAl(001)", "rev-vdW-DF2": 1.41, "r²SCAN+rVV10": 1.53, "optB88-vdW": 1.38, "RPBE": 1.54}, {"member": "θ-CuAl₂(001)", "note": "CHCC* moves an atom of the slab by 0.84 Å, so it doesn't simply lie on the face as that was cut. CCC* moves an atom of the slab by 0.86 Å, so it doesn't simply lie on the face as that was cut.", "rev-vdW-DF2": 0.94, "r²SCAN+rVV10": 1.07, "optB88-vdW": 0.85, "RPBE": 0.96}, {"member": "θ-CuAl₂(101)", "note": "CHCC* moves an atom of the slab by 0.82 Å, so it doesn't simply lie on the face as that was cut. CCC* moves an atom of the slab by 0.89 Å, so it doesn't simply lie on the face as that was cut.", "rev-vdW-DF2": 0.69, "r²SCAN+rVV10": 0.61, "optB88-vdW": 0.66, "RPBE": 0.7}], "agreement": {"margin": 0.05, "all methods but RPBE": {"on_each_member's_sign": {"agree": 15, "disagree": 0, "too_close_to_tell": 1}, "on_each_pair's_order": {"agree": 107, "disagree": 1, "too_close_to_tell": 12}}, "all methods": {"on_each_member's_sign": {"agree": 15, "disagree": 0, "too_close_to_tell": 1}, "on_each_pair's_order": {"agree": 105, "disagree": 1, "too_close_to_tell": 14}}, "r²SCAN+rVV10 against rev-vdW-DF2": {"on_each_member's_sign": {"agree": 16, "disagree": 0}, "on_each_pair's_order": {"agree": 111, "disagree": 0, "too_close_to_tell": 9}, "mean_difference": -0.0256, "mean_absolute_difference_as_percent_of_the_mean_size": 11.6, "mean_absolute_difference_in_changes_between_members_as_percent_of_their_mean_size": 13.5}, "optB88-vdW against rev-vdW-DF2": {"on_each_member's_sign": {"agree": 15, "disagree": 0, "too_close_to_tell": 1}, "on_each_pair's_order": {"agree": 107, "disagree": 1, "too_close_to_tell": 12}, "mean_difference": -0.005, "mean_absolute_difference_as_percent_of_the_mean_size": 7.7, "mean_absolute_difference_in_changes_between_members_as_percent_of_their_mean_size": 11.0}, "RPBE against rev-vdW-DF2": {"on_each_member's_sign": {"agree": 16, "disagree": 0}, "on_each_pair's_order": {"agree": 109, "disagree": 0, "too_close_to_tell": 11}, "mean_difference": 0.0656, "mean_absolute_difference_as_percent_of_the_mean_size": 13.9, "mean_absolute_difference_in_changes_between_members_as_percent_of_their_mean_size": 10.6}}}, {"quantity": "the barrier, as the rise from the reactants to the highest of them, the top and the products, in eV", "methods_and_checks": ["Plane-wave PAW DFT. rev-vdW-DF2 made the structures and vibrations, from starts that learned potentials proposed, and r²SCAN+rVV10, optB88-vdW and RPBE are single points on those structures. optB88-vdW is close kin to rev-vdW-DF2, so their agreement shows little, and RPBE has no dispersion, so it binds large fragments too weakly. A star marks what is adsorbed. Each fragment is alone in its cell on a clean face, where a film that grows is crowded and rough. Energies are electronic, with no zero-point energy unless they say so. Against 15 barriers of small molecules on Ru, Rh, Ir and NiAl, derived from measurements (three are those of functionals that match molecular beams, one of them RPBE), the mean absolute error was 0.41 eV (46% of the mean size) in rev-vdW-DF2, 0.50 (55%) in r²SCAN+rVV10, 0.35 (39%) in optB88-vdW and 0.16 (18%) in RPBE. On average rev-vdW-DF2 put the 7 from the gas 0.56 eV (77%) too low, the 5 splittings on the surface 0.29 eV (31%) too low and the 3 recombinations 0.28 eV (22%) too high. In rev-vdW-DF2, 29 differences between them of over 0.2 eV (0.87 on average) were 58% off, and 86% had the right sign. So rev-vdW-DF2 missed our pass mark (0.2 eV and 25%, with differences under 50% off and 85% right in sign). RPBE met it. Trends between faces are barely tested. No measured case had a halogen, a precursor or a large ligand, or was on Mo or a silicide."], "members": [{"member": "Al₃Ta(110)", "rev-vdW-DF2": 1.73, "r²SCAN+rVV10": 1.82, "optB88-vdW": 1.7, "RPBE": 1.9}, {"member": "CoAl(110)", "note": "CCC* has a moment, but r²SCAN+rVV10 would make the whole slab a magnet. So that method ran without spin, and its energy includes rev-vdW-DF2's change with spin, of -0.00 eV. CCC* had the program's warning on its electronic state: unconfirmed state. The top has a moment, but r²SCAN+rVV10 would make the whole slab a magnet. So that method ran without spin, and its energy includes rev-vdW-DF2's change with spin, of -0.00 eV. The top had the program's warning on its electronic state: unconfirmed state.", "rev-vdW-DF2": 0.68, "r²SCAN+rVV10": 0.71, "optB88-vdW": 0.75, "RPBE": 0.69}, {"member": "CoSi₂(110)", "rev-vdW-DF2": 1.44, "r²SCAN+rVV10": 1.52, "optB88-vdW": 1.49, "RPBE": 1.53}, {"member": "D0₂₃-ZrAl₃(110)", "rev-vdW-DF2": 1.09, "r²SCAN+rVV10": 1.13, "optB88-vdW": 1.08, "RPBE": 1.21}, {"member": "Mo(111)", "rev-vdW-DF2": 1.24, "r²SCAN+rVV10": 1.25, "optB88-vdW": 1.3, "RPBE": 1.38}, {"member": "Mo₅Si₃(110)", "rev-vdW-DF2": 1.06, "r²SCAN+rVV10": 1.05, "optB88-vdW": 1.12, "RPBE": 1.1}, {"member": "NbSi₂(10-12)", "note": "CHCC* moves an atom of the slab by 1.02 Å, so it doesn't simply lie on the face as that was cut. CCC* moves an atom of the slab by 0.91 Å, so it doesn't simply lie on the face as that was cut. The top moves distant atoms of the slab by up to 0.47 Å, so its energy may include a change of the face itself.", "rev-vdW-DF2": 1.14, "r²SCAN+rVV10": 1.25, "optB88-vdW": 1.18, "RPBE": 1.24}, {"member": "Ni(111)", "rev-vdW-DF2": 1.16, "r²SCAN+rVV10": 1.14, "optB88-vdW": 1.23, "RPBE": 1.29}, {"member": "NiSi(111)", "rev-vdW-DF2": 1.72, "r²SCAN+rVV10": 1.81, "optB88-vdW": 1.75, "RPBE": 1.84}, {"member": "Ru(10-15)", "rev-vdW-DF2": 1.21, "r²SCAN+rVV10": 1.21, "optB88-vdW": 1.29, "RPBE": 1.33}, {"member": "RuAl(110)", "rev-vdW-DF2": 0.91, "r²SCAN+rVV10": 0.89, "optB88-vdW": 0.98, "RPBE": 0.98}, {"member": "TaSi₂(10-12)", "note": "CHCC* moves an atom of the slab by 1.01 Å, so it doesn't simply lie on the face as that was cut. CCC* moves an atom of the slab by 0.9 Å, so it doesn't simply lie on the face as that was cut. The top moves an atom of the slab by 1.06 Å, so it doesn't simply lie on the face as that was cut.", "rev-vdW-DF2": 1.25, "r²SCAN+rVV10": 1.37, "optB88-vdW": 1.28, "RPBE": 1.32}, {"member": "ZrSi₂(021)", "rev-vdW-DF2": 1.41, "r²SCAN+rVV10": 1.49, "optB88-vdW": 1.45, "RPBE": 1.47}, {"member": "η₂-CuAl(001)", "rev-vdW-DF2": 2.21, "r²SCAN+rVV10": 2.34, "optB88-vdW": 2.23, "RPBE": 2.35}, {"member": "θ-CuAl₂(001)", "note": "CHCC* moves an atom of the slab by 0.84 Å, so it doesn't simply lie on the face as that was cut. CCC* moves an atom of the slab by 0.86 Å, so it doesn't simply lie on the face as that was cut.", "rev-vdW-DF2": 1.96, "r²SCAN+rVV10": 2.03, "optB88-vdW": 2.05, "RPBE": 2.07}, {"member": "θ-CuAl₂(101)", "note": "CHCC* moves an atom of the slab by 0.82 Å, so it doesn't simply lie on the face as that was cut. CCC* moves an atom of the slab by 0.89 Å, so it doesn't simply lie on the face as that was cut. The top moves an atom of the slab by 0.94 Å, so it doesn't simply lie on the face as that was cut.", "rev-vdW-DF2": 1.65, "r²SCAN+rVV10": 1.69, "optB88-vdW": 1.66, "RPBE": 1.72}], "agreement": {"margin": 0.05, "all methods but RPBE": {"on_each_member's_sign": {"agree": 16, "disagree": 0}, "on_each_pair's_order": {"agree": 106, "disagree": 0, "too_close_to_tell": 14}}, "all methods": {"on_each_member's_sign": {"agree": 16, "disagree": 0}, "on_each_pair's_order": {"agree": 106, "disagree": 1, "too_close_to_tell": 13}}, "r²SCAN+rVV10 against rev-vdW-DF2": {"on_each_member's_sign": {"agree": 16, "disagree": 0}, "on_each_pair's_order": {"agree": 108, "disagree": 0, "too_close_to_tell": 12}, "mean_difference": 0.0525, "mean_absolute_difference_as_percent_of_the_mean_size": 4.3, "mean_absolute_difference_in_changes_between_members_as_percent_of_their_mean_size": 13.0}, "optB88-vdW against rev-vdW-DF2": {"on_each_member's_sign": {"agree": 16, "disagree": 0}, "on_each_pair's_order": {"agree": 109, "disagree": 0, "too_close_to_tell": 11}, "mean_difference": 0.0425, "mean_absolute_difference_as_percent_of_the_mean_size": 3.5, "mean_absolute_difference_in_changes_between_members_as_percent_of_their_mean_size": 8.3}, "RPBE against rev-vdW-DF2": {"on_each_member's_sign": {"agree": 16, "disagree": 0}, "on_each_pair's_order": {"agree": 110, "disagree": 0, "too_close_to_tell": 10}, "mean_difference": 0.0975, "mean_absolute_difference_as_percent_of_the_mean_size": 7.1, "mean_absolute_difference_in_changes_between_members_as_percent_of_their_mean_size": 10.5}}}]}